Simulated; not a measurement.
{"material": "amorphous Al₇₀Si₂₅Zr₅ oxide", "nominal_atomic_percent": {"Al": 26.42, "O": 62.26, "Si": 9.43, "Zr": 1.89}, "how_its_cells_were_made": "The learned potential PET-MAD-S 1.6 cooled 6 melts of about 98 atoms (starting temperature 3700 to 4100 K) at 81 to 90 K/ps, with its pressure corrected to DFT's, to 45% of their starting temperature, and then to 300 K in a few ps. VASP, in r²SCAN+rVV10 without spin, then relaxed each glass's atoms and volume at 0 K. Springs kept the hot anions from pairing. So fast a quench leaves more disorder than a real glass has, and the composition may really crystallise or unmix.", "cells": 6, "density": {"method": "The volume that VASP's r²SCAN+rVV10 gave after the learned potential's quench.", "known_error": "It was 4% from the measured density (root mean square) in 45 oxide glasses and dense films.", "g_per_cm3": 3.02}, "thermal_conductivity": {"method": "Calculated by the harmonic theory of Allen and Feldman, in r²SCAN+rVV10 without spin, by our plane-wave PAW DFT code. That relaxed each cell's atoms again at its volume, to 0.003 eV/Å, and found its force constants by perturbation theory, at 500 eV and Γ. They were interpolated to 4×4×4 wavevectors, with the long-ranged forces of the Born charges. A mode's diffusivity sums its couplings to the others by the heat flux, and we gave that sum's delta function a Gaussian's standard deviation of 1.5 to 1.6 meV, which is four spacings of the lower half of the modes. The modes have Bose–Einstein statistics, and the structure is frozen at every temperature. Anharmonicity, the long free paths of sound waves, any electrons' heat and a film's interfaces are left out.", "known_error": "It usually reads low, and it failed its check on films. For about 55 bulk oxide glasses at room temperature, it gave a median 0.8 of the measured value, and 0.65 to 1.1 for eight in ten. About a quarter of those were measured as diffusivities, which we multiplied by our own heat capacities. For 19 oxide and nitride films the median was 0.8 too, but that range was 0.5 to 1.6, and it predicted the changes between one laboratory's films no better than assuming none. In–Zn and In–Ga–Zn oxides read 0.45 to 0.75, and no oxide of Hf or Zr could be checked. Other temperatures are nearly unchecked, and the cold values can be much lower still, as Si₃N₄'s was at 100 K.", "numerical_tests": "In tests on three to fourteen oxide cells each, other k-points, a higher cutoff or HSE06 moved the value at 300 K by under 2%. Twice the atoms moved Al₂O₃'s by 2%, and SiO₂'s by −1 ± 8%. VASP's force constants, with our own sum, agreed within 3% in two cells.", "at_300_k_w_per_m_k": 1.2, "its_standard_error_over_the_cells": 0.03, "by_cell_at_300_k_w_per_m_k": {"1": 1.07, "2": 1.31, "3": 1.15, "4": 1.2, "5": 1.26, "6": 1.18}, "thermal_diffusivity_at_300_k_mm2_per_s": 0.537, "by_temperature_w_per_m_k": {"100 K": 0.491, "150 K": 0.75, "200 K": 0.946, "250 K": 1.09, "300 K": 1.2, "400 K": 1.33, "500 K": 1.41, "600 K": 1.46}}, "minimum_thermal_conductivity": {"method": "Cahill and Pohl's formula, for comparison, with the speeds of sound from Voigt's averages of VASP's r²SCAN+rVV10 elastic constants. For those a learned potential proposed how the ions follow a strain.", "known_error": "For about 75 oxides and nitrides, the value at 300 K was a median 1.0 times the measured one, and 0.7 to 1.6 for eight in ten. Such cells' Young's moduli average about a fifth under the measured ones, so the speeds are probably a tenth low.", "longitudinal_and_transverse_speeds_km_per_s": [7.31, 4.05], "at_300_k_w_per_m_k": 1.3, "at_high_temperature_w_per_m_k": 1.7}, "thermodynamics": {"method": "Our harmonic sums over the same r²SCAN+rVV10 modes of our DFT code, at constant volume.", "known_error": "They weren't checked against measurements. They leave out anharmonicity, expansion, the glass transition and the configurational entropy.", "heat_capacity_j_per_g_k": {"100 K": 0.228, "150 K": 0.388, "200 K": 0.528, "250 K": 0.644, "300 K": 0.737, "400 K": 0.869, "500 K": 0.953, "600 K": 1.01}, "vibrational_entropy_at_300_k_j_per_k_and_mole_of_atoms": 13.6, "zero_point_energy_mev_per_atom": 93.8}, "vibrations": {"method": "Our sums over the same harmonic r²SCAN+rVV10 modes and Allen–Feldman diffusivities of our DFT code, with the cells pooled. A participation ratio is 1 where all atoms share a mode's energy equally.", "known_error": "They weren't checked against measurements. In four cells of various glasses, VASP's wavenumbers agreed within about 5 cm⁻¹ (root mean square). So small a cell describes the lowest band poorly, and overstates a localised mode's participation ratio.", "columns": ["per cent of the modes", "their mean diffusivity in mm²/s", "per cent of the conductivity at 300 K", "their mean participation ratio at Γ", "per cent of the infrared intensity at Γ, by the Born charges of every cell"], "by_wavenumber_per_cm": {"0 to 100": [3.3, 1.113, 10.7, 0.35, 0.3], "100 to 200": [11.5, 0.709, 22.8, 0.46, 1.3], "200 to 300": [14.1, 0.612, 22.5, 0.48, 3.4], "300 to 400": [14.1, 0.539, 17.8, 0.49, 7.8], "400 to 500": [11.7, 0.459, 11.0, 0.46, 11.0], "500 to 600": [10.2, 0.371, 6.5, 0.41, 11.6], "600 to 700": [9.3, 0.325, 4.2, 0.35, 15.2], "700 to 800": [8.5, 0.267, 2.5, 0.29, 14.2], "800 to 900": [6.1, 0.218, 1.1, 0.17, 13.9], "900 to 1000": [4.9, 0.169, 0.6, 0.11, 7.1], "1000 to 1100": [3.9, 0.141, 0.3, 0.09, 7.9], "1100 to 1200": [2.1, 0.149, 0.1, 0.05, 5.7], "1200 to 1300": [0.3, 0.095, 0.0, 0.02, 0.6]}}, "dielectric_response": {"method": "Perturbation theory in r²SCAN+rVV10 by our DFT code, on a shifted 2×2×2 mesh, with the ions' part from the harmonic modes at Γ. One soft mode can dominate that part in a cell, so these are medians over every cell.", "known_error": "These weren't themselves checked against measurements. In 356 oxide cells both constants were a median 2% above those of a method in VASP, whose static constant erred by about 25% against measured oxides. That one was 1.6 to 1.8 times too high for five of nine films with much La or Zr, and only 0.4 to 0.6 of the four highest measured constants, those of Nb₂O₅, SrTa₂O₆, LaLuO₃ and a bismuth borate.", "electronic_dielectric_constant": 2.69, "static_dielectric_constant": 6.83, "mean_born_charges_e": {"Al": 2.78, "O": -1.79, "Si": 3.2, "Zr": 4.33}}, "run_times": ["r²SCAN+rVV10 relaxation, perturbation theory with a field and Allen–Feldman sums in our DFT code, 6 runs (98 to 101 atoms): 360 to 390 s each on 16 vCPUs (AMD EPYC)."]}